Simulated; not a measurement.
{"title": "Selective deposition: the packing of a layer of BuPO₃H₂ [butylphosphonic acid] on bare Cu(111)", "series": [{"series": "Selective deposition: a layer of BuPO₃H₂ [butylphosphonic acid] on each surface", "what_changes": "the surface"}, {"series": "Selective deposition: a layer of each inhibitor on bare Cu(111)", "what_changes": "the inhibitor"}], "layer": "a layer of PC₄H₁₀O₃ from BuPO₃H₂, held by O–Cu bonds", "equation": "BuPO₃H₂ → PC₄H₁₀O₃* + ½ H₂", "notation": "A star marks what is bound to the surface.", "method": {"slab": "The slab was cut from the bulk crystal, with 4 atomic layers. The lowest 2 are held at the bulk's places. Its pattern was then repeated in a wider cell. For this record DFT relaxed all but the 54 held atoms of the slab's 108 (Cu₁₀₈), in a periodic cell of 13.08 by 13.08 Å at 120° (1.48 nm²) that is 27.5 Å high.", "dft": "Plane-wave PAW DFT, with a cutoff of 540 eV (around which the plane waves fade out), a 2×2 mesh of k-points shifted from Γ by 0.5 and 0.5 of a step, Gaussian smearing of 0.2 eV and a dipole correction. Each gas is one molecule in a box, at the same cutoff. Structures were converged on r²SCAN+rVV10's own forces, nearly always to 0.04 eV/Å, and to 0.1 unless a doubt says otherwise, by our optimiser, in which a learned potential only chooses the next point. Each energy is then a single point with a search for lower electronic states, magnetic ones included. The values in optB88-vdW, rev-vdW-DF2 and RPBE are such single points on r²SCAN+rVV10's structures, and not those methods' own minima or saddles. RPBE has no dispersion term, so can put a state that dispersion binds, as it does a large adsorbed molecule, far too high.", "form": "Its form is the product of a first reaction on the clean face: scission of its O–H bond. Our rule on r²SCAN+rVV10's rates picked it as the likeliest to last, of the forms that were calculated. The hydrogen that it leaves on the face is taken to go as H₂, with no barrier calculated. The fragment may well go on to lose more, which this layer leaves out.", "search": "Molecules were added one at a time, from 885 starts in all, which the potential PET-MAD (PET-MAD-S 1.6, learned from r²SCAN without spin), with D3(BJ) added, relaxed and ranked. The molecules could change their sites, and evenly spaced starts were tried too. The best were also annealed from 450 K with a second learned potential. At each listed coverage DFT took a few steps from the best few of each search, and relaxed the lowest. A lower packing may exist.", "lower_forms": "In r²SCAN+rVV10, the search for a precursor's reactions on this layer found the layer with a hole 0.83 eV lower. DFT relaxed each such form, in which molecules or protons have moved. The energies below are the lowest forms', but the structures, their other properties and the run times are the first search's. RPBE wasn't run on all those forms, so some energies lack it."}, "known_errors": ["This method's transition states missed our check against measurements: r²SCAN+rVV10 put 18 of 19, mostly of small molecules on silicon and metals, lower against the gas than experiments do, and was off by 0.38 eV on average (76% of their mean size, or 3.7 decades in a rate at 250 °C), and rev-vdW-DF2 by 0.30 eV (59%). A second check judged r²SCAN+rVV10's mean errors by pass marks that we fixed beforehand. Its measurements are mostly of small molecules, and its desorptions mostly of weakly bound ones, near 200 K. The 55 free-energy barriers to desorption from metals were 22% off, mostly too high, which passes, but is no better than guessing one value for all (rev-vdW-DF2 was 30% off, mostly too low, and misses). Without Au and Ag r²SCAN+rVV10's error is 32%, which would miss. The 31 on bare oxides and graphite were 18% off, which passes (rev-vdW-DF2 was 29% off, and misses). The 20 prefactors of desorption were 1.5 decades off, mostly too high, which only just passes, but is no better than guessing one value for all. The 16 free-energy barriers to a first reaction on metals were 26% off, mostly too low, which misses (rev-vdW-DF2 was 26% off, mostly too low, and misses). The 14 free-energy barriers to a layer's decomposition on metals were 51% off, mostly too high, which misses, and is no better than guessing one value for all (rev-vdW-DF2 was 50% off, and misses). The worst was four times too high, in a perfect layer that left its fragments no free site, and 3 more layers gave no value. The 10 chances that a precursor reacts at a collision were 4.2 decades off, too high in 8, which misses, and is no better than guessing one value for all (rev-vdW-DF2 was 4.0 decades off, too high in 8, and misses). About half of those references are our estimates from the dose that saturates a face, whereas the calculation is for its best site. The 12 chances that H₂ or CH₄ reacts at a collision with a metal were 1.6 decades off, too high in 12, which passes (rev-vdW-DF2 was 1.0 decades off, too high in 10, and passes). The 43 full layers' densities were 27% off, which misses. On metals the outcome was right for 42 of 43 molecules that react on heating, and 18 of 27 that leave whole, which misses. Another 5 of its slowest cases hadn't ended. No rate was checked for a precursor of Mo, Ru or Hf, on a native oxide, or for any precursor on a layer.", "Of 30 random early layers that were searched again, twice as hard and from another seed, 28 (nine on conductors) were compared in r²SCAN+rVV10, as the other two had since been given another form. The full layer's count changed in 10 (36%), by one molecule in seven and by two in three, so its density is rough. At the same coverage the mean energy of adding moved by 0.05 eV on average (4% of its mean size), either way. The first molecule's moved by over 0.1 eV in five, and by 0.69 eV (32%) at most.", "Every molecule takes one form, that of the first on the clean face, and counts only if it lies about as close to the face as that. Later reactions, such as further bonds to the face or cross-links, are left out, as are the barriers to adding each molecule. The cell holds a whole number of molecules, so the density comes in steps of 0.67 per nm². A real layer has disorder and gaps that so small a cell can't show.", "Energies are electronic ones, extrapolated to no smearing, with no zero-point, thermal or entropy terms and no spin–orbit coupling. They hold for this slab and coverage, and the slab's size wasn't varied for this case.", "These are calculated steps on ideal slabs, and no forecast of whether or where a film grows, even where the methods agree. A rule that we built on such steps called 22 of 50 published cases of selective deposition rightly (44%), where always saying “no selectivity” gets 25."], "coverages": {"about": "An energy of adding is the equation's, for each molecule that was added since the row before, and is negative where that is favourable. Heights are those of each molecule's top atom above the clean face's four highest heavy atoms. The hidden share and the widest opening (a circle's diameter) are of the molecules' van der Waals spheres, seen from straight above. The spacing is the mean distance to the nearest molecule's foot. Charges are Bader's, for each molecule's largest fragment. All but the energies are r²SCAN+rVV10's.", "in_order": [{"molecules": 0, "per_nm2": 0.0, "dipole_e_Å": 0.01, "work_function_eV": 4.94}, {"molecules": 1, "per_nm2": 0.7, "energy_of_adding_eV": {"r²SCAN+rVV10": -1.5, "rev-vdW-DF2": -1.01, "optB88-vdW": -1.19, "RPBE": 0.37}, "bonds_to_the_face": {"O–Cu": {"for_each_molecule": 3.0, "mean_Å": 2.06}}, "heights_Å": [5.1], "spacing_Å": 13.1, "hidden_share": 0.27, "widest_opening_Å": 8.8, "charge_e": -0.67, "dipole_e_Å": 0.44, "work_function_eV": 4.42}, {"molecules": 2, "per_nm2": 1.3, "bonds_to_the_face": {"O–Cu": {"for_each_molecule": 2.5, "mean_Å": 2.06}}, "heights_Å": [5.1, 5.1], "spacing_Å": 4.5, "hidden_share": 0.52, "widest_opening_Å": 5.0, "charge_e": -0.69, "dipole_e_Å": 0.66, "work_function_eV": 4.15}, {"molecules": 3, "per_nm2": 2.0, "bonds_to_the_face": {"O–Cu": {"for_each_molecule": 3.0, "mean_Å": 2.11}}, "heights_Å": [5.1, 5.1, 5.2], "spacing_Å": 4.5, "hidden_share": 0.75, "widest_opening_Å": 2.8, "charge_e": -0.71, "dipole_e_Å": 0.85, "work_function_eV": 3.93}, {"molecules": 4, "per_nm2": 2.7, "bonds_to_the_face": {"O–Cu": {"for_each_molecule": 3.0, "mean_Å": 2.12}}, "heights_Å": [5.0, 5.0, 5.2, 8.0], "spacing_Å": 4.5, "hidden_share": 0.91, "widest_opening_Å": 1.4, "charge_e": -0.7, "dipole_e_Å": 0.94, "work_function_eV": 3.83}, {"molecules": 5, "per_nm2": 3.4, "bonds_to_the_face": {"O–Cu": {"for_each_molecule": 2.6, "mean_Å": 2.09}}, "heights_Å": [5.0, 5.2, 7.6, 8.1, 8.4], "spacing_Å": 4.5, "hidden_share": 0.95, "widest_opening_Å": 1.0, "charge_e": -0.69, "dipole_e_Å": 0.97, "work_function_eV": 3.78}, {"molecules": 6, "per_nm2": 4.0, "bonds_to_the_face": {"O–Cu": {"for_each_molecule": 2.0, "mean_Å": 2.07}}, "heights_Å": [7.2, 7.2, 7.2, 7.4, 7.4, 7.4], "spacing_Å": 4.4, "hidden_share": 1.0, "widest_opening_Å": 0.0, "charge_e": -0.69, "dipole_e_Å": 0.96, "work_function_eV": 3.78}, {"molecules": 7, "per_nm2": 4.7, "bonds_to_the_face": {"O–Cu": {"for_each_molecule": 2.6, "mean_Å": 2.11}}, "heights_Å": [7.9, 8.2, 8.3, 8.4, 8.5, 8.6, 8.6], "spacing_Å": 4.6, "hidden_share": 1.0, "widest_opening_Å": 0.4, "charge_e": -0.69, "dipole_e_Å": 1.12, "work_function_eV": 3.57}, {"molecules": 8, "per_nm2": 5.4, "is": "the full layer", "bonds_to_the_face": {"O–Cu": {"for_each_molecule": 2.2, "mean_Å": 2.08}}, "heights_Å": [8.5, 8.6, 8.6, 8.6, 8.6, 8.6, 8.6, 8.6], "spacing_Å": 3.8, "hidden_share": 1.0, "widest_opening_Å": 0.0, "charge_e": -0.68, "dipole_e_Å": 1.03, "work_function_eV": 3.67}, {"molecules": 9, "per_nm2": 6.1, "is": "one more than the full layer", "bonds_to_the_face": {"O–Cu": {"for_each_molecule": 2.6, "mean_Å": 2.07}}, "formulas_after_protons_moved": {"PC₄H₁₀O₃": 5, "PC₄H₁₁O₃": 2, "PC₄H₉O₃": 2}, "heights_Å": [8.8, 8.8, 8.8, 8.8, 8.9, 8.9, 9.1, 9.1, 10.0], "spacing_Å": 3.8, "hidden_share": 1.0, "widest_opening_Å": 0.0, "charge_e": -0.66, "dipole_e_Å": 1.0, "work_function_eV": 3.71}]}, "full_layer": {"criterion": "By our own criterion the layer is full once further molecules would each gain over 1.0 eV less than the first, on average. That is, roughly and within bounds of our own, how much more weakly a molecule could bind and still be taken up and stay at 200 °C.", "molecules": 8, "per_nm2": 5.4, "count_by_each_method_among_the_listed_coverages": {"r²SCAN+rVV10": 8, "rev-vdW-DF2": 8, "optB88-vdW": 8, "RPBE": 7}}, "values": [{"quantity": "the energy of adding the first molecule", "eV": {"r²SCAN+rVV10": -1.5, "rev-vdW-DF2": -1.01, "optB88-vdW": -1.19, "RPBE": 0.37}, "agreement": "The slab's 3 methods with dispersion agree on the sign, and span 0.49 eV, or 33% of r²SCAN+rVV10's value. RPBE, without dispersion, has the opposite sign to r²SCAN+rVV10."}, {"quantity": "the mean energy of adding a molecule, up to the full layer", "eV": {"r²SCAN+rVV10": -1.73, "rev-vdW-DF2": -1.31, "optB88-vdW": -1.6, "RPBE": 0.65}, "agreement": "The slab's 3 methods with dispersion agree on the sign, and span 0.42 eV, or 24% of r²SCAN+rVV10's value. RPBE, without dispersion, has the opposite sign to r²SCAN+rVV10."}], "notes": ["On a 3×3 mesh of k-points, r²SCAN+rVV10 moves the first molecule's energy by +0.00 eV (0%).", "On a 3×3 mesh of k-points, r²SCAN+rVV10 moves the full layer's mean energy by -0.01 eV (0%)."], "structure": {"about": "The full layer as r²SCAN+rVV10 relaxed it, in Å, without the hydrogens on carbon. The vacuum lies along +z.", "cell_in_the_plane": [[13.08, 0.0], [-6.54, 11.33]], "molecules": ["C 3.82 1.40 19.90; C 3.16 1.95 18.64; C 4.13 2.09 17.47; C 3.40 2.54 16.20; P 4.47 2.90 14.81; O 5.19 1.65 14.30; O 3.67 3.55 13.66; O 5.47 3.96 15.37; H 5.41 4.87 14.91", "C 7.11 -4.34 19.99; C 6.44 -3.85 18.71; C 7.42 -3.62 17.57; C 6.71 -3.19 16.29; P 7.73 -2.66 14.92; O 8.54 -3.81 14.31; O 6.85 -1.98 13.89; O 8.70 -1.61 15.57; H 8.85 -0.82 14.96", "C 7.95 -0.13 19.96; C 7.27 0.39 18.70; C 8.24 0.81 17.61; C 7.49 1.24 16.35; P 8.48 1.71 14.93; O 8.87 0.47 14.10; O 7.79 2.75 14.07; O 9.77 2.35 15.57; H 10.00 3.20 15.04", "C 4.79 5.54 19.92; C 4.11 6.27 18.77; C 5.05 6.57 17.60; C 4.30 7.31 16.49; P 5.18 7.55 14.95; O 5.25 6.20 14.22; O 4.55 8.63 14.10; O 6.64 8.02 15.35; H 6.79 8.94 14.95", "C -1.10 -1.42 19.94; C -1.75 -0.86 18.69; C -0.78 -0.73 17.52; C -1.49 -0.25 16.25; P -0.42 0.20 14.88; O 0.32 -1.01 14.31; O -1.21 0.93 13.79; O 0.55 1.24 15.54; H 0.67 2.08 14.97", "C -4.26 4.16 19.96; C -4.98 4.57 18.68; C -4.03 4.86 17.52; C -4.81 5.17 16.24; P -3.84 5.61 14.81; O -3.00 4.45 14.26; O -4.79 6.13 13.71; O -2.90 6.75 15.31; H -2.97 7.66 14.85", "C 3.14 -2.99 19.97; C 2.42 -2.32 18.80; C 3.33 -2.00 17.62; C 2.53 -1.31 16.51; P 3.41 -1.04 14.97; O 3.47 -2.37 14.20; O 2.82 0.08 14.13; O 4.85 -0.60 15.44; H 5.07 0.29 15.00", "C -0.16 2.82 19.88; C -0.83 3.44 18.66; C 0.14 3.81 17.55; C -0.62 4.35 16.33; P 0.38 4.69 14.88; O 0.69 3.37 14.16; O -0.31 5.68 13.93; O 1.71 5.32 15.41; H 1.89 6.23 14.94"], "atoms_of_the_face_that_they_are_bonded_to": "Cu -1.46 5.01 12.22; Cu 0.73 3.67 12.13; Cu 2.90 2.47 12.08; Cu 5.11 3.77 12.05; Cu 7.29 5.02 12.13; Cu -5.84 10.05 12.26; Cu 2.91 0.01 12.18; Cu 5.13 1.24 12.23; Cu 7.29 2.53 12.18; Cu -3.61 8.81 12.20; Cu 9.43 1.17 12.14; Cu -3.60 6.31 12.03; Cu 0.68 8.79 12.04; Cu 11.59 -0.07 12.06; Cu 0.69 6.24 12.16; Cu 2.83 7.52 12.28; Cu 5.04 8.77 12.18; Cu 5.09 6.25 12.19"}, "run_times": ["search for a layer's packing with the learned potential PET-MAD and D3(BJ), 9 runs (126 to 270 atoms): 383 to 2,040 s each on 32 vCPUs (AMD EPYC, Intel Xeon).", "r²SCAN+rVV10 relaxation, with the learned potential PET-MAD choosing the steps, 3 runs (108 to 234 atoms): 101 to 727 s each on 16 vCPUs (AMD EPYC).", "r²SCAN+rVV10 single point, with a search for lower electronic states, 12 runs (108 to 270 atoms): 1,070 to 2,133 s each on 16 vCPUs (AMD EPYC, Intel Xeon).", "anneals by molecular dynamics, and relaxations with a learned potential, and not DFT, 9 runs (126 to 270 atoms): 53 to 111 s each on one shared H100.", "r²SCAN+rVV10 start of a relaxation, with the learned potential PET-MAD choosing the steps, 45 runs (126 to 270 atoms): 167 to 1,092 s each on 16 vCPUs (AMD EPYC, Intel Xeon).", "r²SCAN+rVV10 relaxation of a molecule in the DFT code, with the learned potential PET-MAD choosing the steps, 2 runs (2 to 19 atoms): 11 to 40 s each on 8 vCPUs (AMD EPYC).", "r²SCAN+rVV10 single point of a molecule in the DFT code, with a search for lower electronic states, 2 runs (2 to 19 atoms): 20 to 58 s each on 8 vCPUs (AMD EPYC).", "search for a layer's weakest molecule with the learned potential PET-MAD and D3(BJ) (252 atoms): 179 s on 16 vCPUs (AMD EPYC).", "rev-vdW-DF2 single point, with a search for lower electronic states, 11 runs (108 to 270 atoms): 680 to 1,492 s each on 16 vCPUs (AMD EPYC, Intel Xeon).", "optB88-vdW single point, with a search for lower electronic states, 11 runs (108 to 270 atoms): 463 to 1,729 s each on 16 vCPUs (AMD EPYC, Intel Xeon).", "RPBE single point, with a search for lower electronic states, 11 runs (108 to 270 atoms): 474 to 1,460 s each on 16 vCPUs (AMD EPYC).", "rev-vdW-DF2 single point of a molecule in the DFT code, with a search for lower electronic states, 2 runs (2 to 19 atoms): 18 to 37 s each on 8 vCPUs (AMD EPYC).", "optB88-vdW single point of a molecule in the DFT code, with a search for lower electronic states, 2 runs (2 to 19 atoms): 16 to 42 s each on 8 vCPUs (AMD EPYC).", "RPBE single point of a molecule in the DFT code, with a search for lower electronic states, 2 runs (2 to 19 atoms): 9 to 25 s each on 8 vCPUs (AMD EPYC).", "r²SCAN+rVV10 single point, with a search for lower electronic states, 3 runs (108 to 252 atoms): 913 to 1,269 s each on 32 vCPUs (AMD EPYC, Intel Xeon)."]}